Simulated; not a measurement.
{"formula": "Sb2Te2S", "space_group": "R-3m", "property": "point defect", "of": {"defect": "S on Sb's site"}, "method": {"name": "r²SCAN+rVV10 supercell at one k-point, searched from several starting structures in PBEsol, corrected for its size, and set against HSE06's band edges", "program": "VASP 6.6.1, with our DFT code for the band edges and the permittivity, and pydefect 0.10.1 for the correction", "known_error": "This sort of defect wasn't checked systematically, but donors' levels deeper than 0.1 eV were 0.4 eV from measured ones on average, and anion vacancies' 0.6 eV; formation energies were 0.5 eV off for Schottky and Frenkel pairs, nearly all in halides, and a like calculation of neutral oxygen vacancies was 0.8 eV off."}, "notes": ["Charges from +1 to −1 were calculated, in a supercell of 50 atoms whose images lie 11.0 Å apart. There, at one mean-value k-point, away from Γ, VASP relaxed nine defect structures with PBEsol, and then, with r²SCAN+rVV10, the best at each charge that the defect held. A relaxation stops, often at its first step in the second functional, once it is predicted to gain under 4 meV more in the first or 8 meV in the second, and that gain is counted. One that runs out of steps may have up to 50 meV left. The size correction (after Kumagai and Oba) uses a static permittivity of 17 to 156 by axis, from our DFT code's perturbation theory with r²SCAN. That functional gives this crystal a direct gap of only 0.30 eV, so the permittivity is a rough one, from a coarse k-mesh that avoids the points of high symmetry.", "Only the nearest neighbours are listed, so longer bonds may be left out.", "The remaining notes are on the crystal's structure and ground state.", "Without spin–orbit coupling, a narrow gap in r²SCAN+rVV10 of a compound of Sb, Te, Hg or Tl can be too wide as well as too narrow.", "With spin–orbit coupling a gap in r²SCAN+rVV10 is usually too narrow, so it needn't be nearer the real one than the gap without."], "values": {"host_band_gap_eV": 0.46, "stable_charges": [0, -1], "transition_levels": [{"charges": "0/-1", "above_valence_band_eV": 0.0, "below_conduction_band_eV": 0.46, "kind": "shallow acceptor"}], "formation_energy_with_fermi_level_at_valence_band_top_eV": {"+1": 2.04, "0": 1.59, "-1": 1.59}, "formation_energy_with_fermi_level_in_mid_gap_eV": 1.36, "growth_for_these_energies": {"favours_the_defect": "most", "chemical_potentials_from_elements_at_0_K_eV": {"S": -0.32, "Sb": -0.32}, "in_equilibrium_with": ["elemental Te", "solid Sb₂S₃ from the Materials Project"]}, "opposite_growth": {"chemical_potentials_from_elements_at_0_K_eV": {"S": -0.52, "Sb": -0.02}, "in_equilibrium_with": ["solid Sb₂S₃ from the Materials Project", "solid Sb₈Te₉"], "adds_to_formation_energy_eV": 0.5}}, "structure": {"cell": {"a": 4.156, "c": 30.055}, "sites": [["Sb", "6c", 0, 0, 0.3887], ["Te", "6c", 0, 0, 0.2199], ["S", "3a", 0, 0, 0]], "relaxed_in": "r²SCAN+rVV10", "starting_structure": "a calculated one from the Alexandria database"}, "ground_state": {"method": "r²SCAN+rVV10", "program": "our DFT code", "energy_above_hull_meV_per_atom": 2, "magnetic_order": "none"}, "notes_on_the_results": {"notes": ["Aligned by the mean electrostatic potential, HSE06's valence-band top lies 0.14 eV below r²SCAN+rVV10's, and its conduction-band bottom 0.07 eV above r²SCAN+rVV10's, whose gap is 0.25 eV with the supercell's settings. Spin–orbit coupling is left out, and may narrow that gap by up to a few tenths of an eV. Unless it is said below, a deep level stays put while those edges move, so its depth changes by that edge's shift.", "The level (0/−1) is shallow: no deeper state of its hole was found by a search that began in PBEsol, and a hydrogen-like model with a calculated band mass of 0.17 free-electron masses binds it by under 0.01 eV. No positive state was found to be stable in the gap (though the crossing (+1/−1) lies only 0.23 eV inside the valence band).", "At a charge of −1, it has 2 Te at 2.44 Å, where Sb had 3 S at 2.92 Å and 3 Te at 2.97 Å (of which 1 Te is now 3.40 Å away and 3 S are now 3.21 to 3.50 Å away), and lies 0.7 Å off the site.", "At a charge of +1 it or the atoms near it can rearrange, but the best such structure that was found misses being stable by 0.45 eV where it comes nearest: it has 3 Te at 2.49 to 2.67 Å, where Sb had 3 S at 2.92 Å and 3 Te at 2.97 Å (of which 3 S are now 3.47 to 3.50 Å away), and lies 0.7 Å off the site.", "These energies put the crystal 2 meV per atom above its competing phases of other formulas, which is within the functional's error, so it is taken as level with them, which narrows the chemical potentials' range or fixes them."]}, "run_times": {"this_property": ["Our DFT code, r²SCAN single point, 2 runs (5 atoms): 6 s (100 k-points) and 8 s (338 k-points) on 4 vCPUs (AMD EPYC).", "Our DFT code, r²SCAN single point with band energies, 4 runs (5 atoms): from 4 s (121 k-points, bands at 4 k-points) to 7 s (169 k-points, bands at 88 k-points) on 4 vCPUs (AMD EPYC), summing to 23 s.", "Our DFT code, HSE06 single point with band energies (5 atoms, 100 k-points, bands at 4 k-points): 38 s on 16 vCPUs (AMD EPYC).", "Our DFT code, r²SCAN DFPT permittivity and Born charges with their ground state (5 atoms, 64 k-points): 3.6 min on 4 vCPUs (AMD EPYC).", "Our DFT code, r²SCAN DFPT Γ-point phonons with their ground state (5 atoms, 64 k-points): 7.0 min on 4 vCPUs (AMD EPYC).", "pydefect, finite-size charge corrections, 8 runs: 2 to 4 s each on 4 vCPUs (AMD EPYC), summing to 25 s.", "Its runs, timed or not, include those on the perfect crystal, and any on an element, but not those behind its hull of competing phases."]}}